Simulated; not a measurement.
{"formula": "Mg2SeS", "space_group": "R-3m", "property": "point defect", "of": {"defect": "S on Se's site"}, "method": {"name": "DD-RSH-CAM supercell at one k-point, with the atoms held where r²SCAN left them after a search in PBEsol, and corrected for its size", "program": "VASP 6.6.1, with our DFT code for the band gap and the permittivities, and pydefect 0.10.1 for the correction"}, "notes": ["Charges from +2 to −2 were calculated, in a supercell of 48 atoms whose images lie 10.0 Å apart. There, at one mean-value k-point, away from Γ, VASP relaxed 16 defect structures with PBEsol, and then, with r²SCAN, the best at each charge that the defect held. A relaxation stops, often at its first step in the second functional, once it is predicted to gain under 4 meV more in the first or 8 meV in the second, and that gain is counted. One that runs out of steps may have up to 50 meV left. The size correction (after Kumagai and Oba) uses a static permittivity of 15.9 to 16.1 by axis.", "An electron that might trap itself beside it wasn't sought. Only the nearest neighbours are listed, so longer bonds may be left out.", "The remaining notes are on the crystal's structure and ground state.", "The gap in r²SCAN is typically 20 to 30% too narrow, by our tests."], "values": {"host_band_gap_eV": 3.41, "stable_charges": [0], "transition_levels": []}, "structure": {"cell": {"a": 3.775, "c": 18.497}, "sites": [["Mg", "6c", 0, 0, 0.2469], ["Se", "3a", 0, 0, 0], ["S", "3b", 0, 0, 0.5]], "relaxed_in": "r²SCAN", "starting_structure": "a calculated one from the Alexandria database"}, "ground_state": {"method": "r²SCAN", "program": "our DFT code", "energy_above_hull_meV_per_atom": 19, "magnetic_order": "none"}, "notes_on_the_results": {"notes": ["VASP then ran DD-RSH-CAM on one of the defect's structures and on the perfect cell, with the atoms held. Those are the states that were stable in r²SCAN or might become so, and the hybrid hasn't tested any other charge. The valence-band top is the perfect cell's highest level, moved by r²SCAN's step from its k-point to the true top, and the gap of 3.4 eV is DD-RSH-CAM's by our DFT code. DD-RSH-CAM's share of exact exchange falls from 100% at short range to 19% at long range, which is the inverse of the crystal's electronic permittivity, and is half way between at 0.4 Å.", "The defect is neutral at every Fermi level, with no level found in the gap. No positive state was found to be stable in the gap. No negative state was found to be stable in the gap.", "Counting from the valence-band top, the study from r²SCAN's energies, in HSE06's gap of 2.9 eV, has no level in the gap.", "At a charge of 0, it has 6 Mg at 2.63 Å, where Se had 6 Mg at 2.70 Å."], "on_the_method": {"known_error": "This sort of defect wasn't checked systematically, but donors' levels deeper than 0.1 eV were 0.4 eV from measured ones on average, and anion vacancies' 0.2 eV."}}, "run_times": {"this_property": ["Our DFT code, r²SCAN DFPT permittivity and Born charges with their ground state (4 atoms, 108 k-points, further k-points of its own for the field's response): 17 s on 4 vCPUs (Intel Xeon).", "Our DFT code, RPA@r²SCAN dielectric matrix at one q-point with its ground state (4 atoms, 4 k-points, 683 empty bands, 150 eV screening cutoff): 7 s on 4 vCPUs (Intel Xeon).", "Our DFT code, DD-RSH-CAM single point (4 atoms, 108 k-points): 9 s on 16 vCPUs (Intel Xeon).", "Our DFT code, r²SCAN single point (4 atoms, 108 k-points): 4 s on 4 vCPUs (Intel Xeon).", "Our DFT code, HSE06 single point (4 atoms, 108 k-points): 10 s on 16 vCPUs (Intel Xeon).", "Our DFT code, r²SCAN single point with band energies (4 atoms, 256 k-points, bands at 4 k-points): 6 s on 4 vCPUs (Intel Xeon).", "Our DFT code, r²SCAN DFPT Γ-point phonons, permittivity and Born charges with their ground state (4 atoms, 108 k-points, further k-points of its own for the field's response): 18 s on 4 vCPUs (AMD EPYC).", "pydefect, finite-size charge corrections, 18 runs: 2 to 3 s each on 4 vCPUs (AMD EPYC), summing to 45 s.", "Its runs, timed or not, include those on the perfect crystal, and the semilocal search for the defect's structures."]}}